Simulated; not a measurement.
{"formula": "ScMn6GaSn5", "space_group": "P-6m2", "property": "magnetic ground state among collinear orders", "method": {"name": "r²SCAN", "program": "dft", "known_error": "On metals of V to Ni other than oxides and halides in our tests, it told rightly whether a magnet has a net moment or is an antiferromagnet in 82 of 96, made strong magnets' net moments 14% too large on average, and gave moments to 13 of 22 that have no magnetic order. Its competing phases and elements may have used any of our builds. Put on one zero, their energies agreed within 0.13 meV per atom in nine of ten, but about one magnetic run in fifty ended in another state."}, "notes": ["The moments are spins alone, and a site's is that within a sphere whose radius is about 0.4 of its atom's shortest bond.", "A label such as Sn1 counts that element's sites, in the structure's order.", "The values with spin–orbit coupling rest on a further run, with no atom moved and the spins started along c. All the others leave it out.", "r²SCAN puts grey tin, the reference for Sn, about 0.1 eV per atom too far below white tin, the metal (against the real difference in Mehl et al., arXiv:2010.07168). So a metal's formation energy can be about 0.1 eV too high for each Sn atom, as our fit to measured intermetallics also finds, with a wide scatter. That changes its energy above the hull only where elemental Sn is a competing phase.", "Plain r²SCAN's moments in the antiferromagnetic metals that we tested were about right where the measured ones are large, but 1 to 2 μB too high where those are about 2 μB or less. Plain r²SCAN also gives moments, small or large, to many metals that have no magnetic order.", "r²SCAN's large moments on Mn made several metals' volumes over 5% too large in our tests."], "caution": "Some of these results are doubtful; see the notes after them.", "values": {"magnetic_order": "antiferromagnetic", "kind_of_order_is_decided_in_this_method": false, "net_moment_μB_per_formula_unit": 0.0, "site_moments_μB": {"Sc": [0.06, -0.06], "Mn": [3.57, -3.57, 3.46, -3.46], "Ga": [0.13, -0.13], "Sn1": [0.11, -0.11], "Sn2": [0.04, -0.04], "Sn3": [0.06, -0.06], "Sn4": [0.05, -0.05]}, "with_spin_orbit": {"sizes_of_spin_moments_μB": {"Mn": {"from": 3.46, "to": 3.56}}}, "without_it_on_the_same_k_points": {"sizes_of_spin_moments_μB": {"Mn": {"from": 3.46, "to": 3.57}}}, "list_of_orders": [{"order": "parallel spins", "energy_meV_per_magnetic_atom": 0}, {"order": "the ground state's order (spins opposed in none of the Mn–Mn pairs at 2.74 Å, 2/3 at 2.84 Å, none at 4.30 Å and none at 4.68 Å)", "energy_meV_per_magnetic_atom": 4.9}, {"order": "spins opposed in 2/3 of the Mn–Mn pairs at 2.74 Å, none at 2.84 Å, none at 4.30 Å and none at 4.68 Å", "energy_meV_per_magnetic_atom": 13.7}, {"order": "spins opposed in none of the Mn–Mn pairs at 2.74 Å, 2/3 at 2.84 Å, all at 4.30 Å and none at 4.68 Å", "energy_meV_per_magnetic_atom": 14.4}]}, "structure": {"cell": {"a": 5.544, "c": 8.899}, "sites": [["Sc", "1a", 0, 0, 0], ["Mn", "6n", 0.4976, 0.5024, 0.2406], ["Ga", "1c", "1/3", "2/3", 0], ["Sn", "1d", "1/3", "2/3", 0.5], ["Sn", "1e", "2/3", "1/3", 0], ["Sn", "1f", "2/3", "1/3", 0.5], ["Sn", "2g", 0, 0, 0.3311]], "relaxed_in": "r²SCAN", "starting_structure": "a calculated one, made by putting other elements into a structure from the Materials Project or the Crystallography Open Database and relaxing it with the learned potential PET-OMat"}, "ground_state": {"method": "r²SCAN", "program": "dft", "energy_above_hull_meV_per_atom": 9}, "notes_on_the_results": {"notes": ["By their coarse meshes of k-points, the list's energies can be several meV off.", "The magnetic order is undecided, since the lowest states are too close to rank with confidence. One of them has a net moment of 20.6 μB per formula unit, and the values are for another. Spins are parallel out to 2.73 Å, and opposed in 2/3 of the Mn–Mn pairs at 2.81 Å. The spins form (100) layers 2.4 Å apart, two up and two down.", "This is the lowest state found from 11 collinear starts. The list's distances and energies, per Mn, are from rougher runs with fewer k-points, on the structure relaxed from parallel spins. With the two compared states relaxed and with the full k-points, this state lies 3.2 meV per Mn below parallel spins. The list leaves out further states, from +17.4 up.", "By our own fit to the orders' energies, the couplings compete. So a non-collinear order, which this search leaves out, may be lower.", "In its magnetic order, a distortion strains the crystal by up to 0.3% and shifts atoms by up to 0.05 Å, which is averaged out in the structure that is given."]}}